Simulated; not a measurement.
{"material": "AlN with Si on 8.33% of the cation sites and C on 8.33% of the anion sites, stress-free", "series": ["AlN with n Si on cation sites and n C on anion sites, in a cell of 48 formula units, stress-free: the number n changes", "Wurtzites with 4 Si on cation sites and 4 C on anion sites, in a cell of 48 formula units, stress-free: the host changes", "AlN with 4 X on cation sites and 4 C on anion sites, in a cell of 48 formula units, stress-free: the element X changes"], "method": "Plane-wave PAW DFT in our DFT code, with static nuclei, in a neutral periodic cell of 48 formula units, Al44Si4C4N44. Structures were searched with the learned potential PET-MAD, which also proposed the steps, and relaxed on r²SCAN+rVV10's forces at the k-point (¼, ¼, ¼). Values in r²SCAN, PBEsol and LDA are each relaxed again in that functional, on its own lattice, and HSE06's are single points on the r²SCAN+rVV10 structures. Energies, gaps and charges are taken on four k-points that include Γ, after a search for lower electronic states, which also tries spin in the main method, and in the others if the gap is narrow. A gap is between the last filled and the first empty level there, a defect's included. The smooth cutoff is centred at 570 eV, or 510 eV in HSE06. The cell's size and c/a are free, and it keeps its hexagonal shape. The cations are in one fixed quasi-random arrangement. Coordinations are Hoppe's effective ones, with their weighted bond lengths. The dopants' and vacancies' sites aren't searched again in the reversed state, so it can differ in energy. Uniform reversal is a climbing elastic band on which the columns of atoms along c are held in step. The atoms are otherwise free. A barrier is its top over the starting state. That top wasn't tested for a second unstable direction, so a lower way may lie beside it. The polarisation is half the charge that a reversal moves along c, by Berry phases. Those phases, and the images' and the reversed state's energies, are at (¼, ¼, ¼). The steepest slope is the field along c at which the band's own path would run downhill throughout. Nothing is relaxed in a field, so it only estimates the intrinsic coercive field. Real films switch by nuclei and moving walls, at lower fields. The free path holds no atoms, and its barrier depends on the cell's size. It was searched with PET-MAD, on which its way between the saddles rests. The other methods have only the saddle that is highest in the main one.", "known_errors": ["The checks against measurements give mean differences, for r²SCAN+rVV10 unless another method is named. Our marks were set beforehand. A value's is in brackets, and changes between compositions or stresses have to be within 50% of their size, with 80% going the right way.", "The polarisation, against the remanent one of AlScN, AlBN, AlYN, AlGdN, GaScN and ZnMgO films: 7% off on 15 values (mark 10%); the changes are 37% off; 6 of 6 go the right way. This met our marks.", "The steepest slope of a uniform reversal's energy against its polarisation, in stress-free cells, against alloy films' coercive fields: 4.0 times as large on 9 values (mark 50%). This missed our marks. In clamped AlScN it's 6 times. Films switch by nuclei and moving walls.", "That slope's relative changes, against those of coercive fields: the changes are 39% off; 12 of 14 go the right way. This met our marks.", "Barriers have no measured values. Other dopants weren't checked, nor the effects of vacancies.", "VASP's r²SCAN+rVV10 differs by 1% on 6 barriers (of 228 meV per formula unit on average).", "In undoped crystals, on 24 barriers (of 409 meV per formula unit on average), the differences from the RPA are 3% for r²SCAN+rVV10, 4% for r²SCAN, 8% for PBEsol, 4% for LDA and 2% for HSE06.", "The free path is searched twice, the second time harder, and the lower sound one is kept. ", "Our DFT code warns that the Berry phases' mesh is coarse, but 2×2×4 k-points changed 7 polarisations by 0.2% at most.", "Another quasi-random arrangement of the dopants changed 12 uniform barriers by 4% on average, and 19 meV per formula unit at most."], "starting_state": {"r²SCAN+rVV10": {"a_A": 3.104, "c_A": 4.974, "c_over_a": 1.603, "mean_u": 0.3818, "least_and_most_buckling_of_a_column_A": [0.54, 0.65], "volume_per_cation_site_A3": 20.75, "by_element": {"Al": {"coordination": 4.0, "bond_A": 1.897, "bader_charge_e": 2.49}, "Si": {"coordination": 4.0, "bond_A": 1.802, "bader_charge_e": 3.08}, "N": {"coordination": 4.0, "bond_A": 1.886, "bader_charge_e": -2.5}, "C": {"coordination": 3.8, "bond_A": 1.883, "bader_charge_e": -3.04}}}, "gap_eV": {"r²SCAN+rVV10": 4.22, "HSE06": 4.92}}, "uniform_reversal": {"by the layered hexagonal structure": {"motion": "Each buckled layer flattens, and buckles the other way.", "barrier_meV_per_formula_unit": {"r²SCAN+rVV10": 273.3, "r²SCAN": 282.6, "PBEsol": 236.0, "LDA": 235.6, "HSE06": 271.0}, "polarisation_uC_per_cm2": {"r²SCAN+rVV10": 138.3, "r²SCAN": 138.1, "PBEsol": 137.2, "LDA": 139.4}, "steepest_slope_as_a_field_there_and_back_MV_per_cm": {"r²SCAN+rVV10": [31.2, 31.6], "r²SCAN": [31.8, 32.2], "PBEsol": [27.3, 27.5], "LDA": [27.8, 28.0]}, "reversed_state's_energy_meV_per_formula_unit": {"r²SCAN+rVV10": 17.1, "r²SCAN": 17.1, "PBEsol": 16.1, "LDA": 16.2}, "r²SCAN+rVV10": {"anions'_mean_travel_against_the_cations_A": 1.177, "effective_charge_of_an_anion_over_that_travel_e": -3.04, "images": {"charge_switched_uC_per_cm2": [0.0, 8.4, 21.0, 39.8, 67.2, 104.3, 153.7, 187.9, 218.0, 240.6, 256.7, 268.3, 276.7], "energy_meV_per_formula_unit": [0.0, 17.9, 67.0, 138.8, 214.2, 263.2, 273.6, 260.1, 211.1, 144.5, 81.9, 35.6, 17.1], "largest_force_left_eV_per_A": 0.08}}, "top": {"r²SCAN+rVV10": {"a_A": 3.273, "c_A": 4.203, "c_over_a": 1.284, "mean_u": 0.5125, "least_and_most_buckling_of_a_column_A": [-0.06, -0.05], "volume_per_cation_site_A3": 19.49, "by_element": {"Al": {"coordination": 4.5, "bond_A": 1.944, "bader_charge_e": 2.52}, "Si": {"coordination": 4.1, "bond_A": 1.838, "bader_charge_e": 3.09}, "N": {"coordination": 4.5, "bond_A": 1.934, "bader_charge_e": -2.52}, "C": {"coordination": 4.6, "bond_A": 1.928, "bader_charge_e": -3.12}}}, "gap_eV": {"r²SCAN+rVV10": 3.72, "HSE06": 4.39}}}}, "lowest_free_path_found": {"search": "PET-MAD relaxed 10 paths, towards 1 reversed state. The one that was kept, by its r²SCAN+rVV10 top, began as the route by the layered hexagonal structure, taken by single columns. It has 21 high summits in PET-MAD, of which r²SCAN+rVV10 refined 1.", "barrier_meV_per_formula_unit": {"r²SCAN+rVV10": 97.1, "r²SCAN": 93.4, "PBEsol": 95.8, "LDA": 99.1, "HSE06": 95.5}, "r²SCAN+rVV10": {"barrier_eV_per_cell": 4.66, "barrier_over_the_lowest_uniform_one": 0.36, "columns_at_the_top": {"under a fifth of the way": 15, "on their way": 1, "over four fifths of the way": 8}}, "top": {"r²SCAN+rVV10": {"a_A": 3.111, "c_A": 5.054, "c_over_a": 1.624, "mean_u": 0.4641, "least_and_most_buckling_of_a_column_A": [-0.63, 0.67], "volume_per_cation_site_A3": 21.18, "by_element": {"Al": {"coordination": 4.0, "bond_A": 1.893, "bader_charge_e": 2.5}, "Si": {"coordination": 3.7, "bond_A": 1.787, "bader_charge_e": 3.04}, "N": {"coordination": 3.9, "bond_A": 1.881, "bader_charge_e": -2.5}, "C": {"coordination": 3.8, "bond_A": 1.879, "bader_charge_e": -3.04}}}, "gap_eV": {"r²SCAN+rVV10": 3.88, "HSE06": 4.56}}}, "changes": {"from": "AlN, stress-free", "the barrier to uniform reversal by the layered hexagonal structure, in meV per formula unit": {"r²SCAN+rVV10": 47.1, "r²SCAN": 47.8, "PBEsol": 41.5, "LDA": 41.5, "HSE06": 47.4, "methods_agree_on_the_sign": "yes"}, "the barrier on the lowest free path found, in meV per formula unit": {"r²SCAN+rVV10": 2.1, "r²SCAN": 2.0, "PBEsol": 3.3, "LDA": 3.1, "HSE06": 3.5, "methods_agree_on_the_sign": "too close to tell"}, "the polarisation that reverses by the layered hexagonal structure, in μC/cm²": {"r²SCAN+rVV10": 3.3, "r²SCAN": 3.4, "PBEsol": 3.4, "LDA": 3.4, "methods_agree_on_the_sign": "yes"}}, "r²SCAN+rVV10_structure_at_the_top_by_the_layered_hexagonal_structure": {"cell_A": [[9.818, 0.0, 0.0], [0.0, 11.337, 0.0], [0.0, 0.0, 8.406]], "fractional_positions": {"Al": "0.0003 0.9983 0.9702; 0.1655 0.2497 0.9673; 0.9994 0.1653 0.2174; 0.1678 0.4156 0.2176; 0.0009 0.9994 0.4645; 0.1674 0.2467 0.4675; 0.9995 0.1641 0.7171; 0.1661 0.4141 0.7181; 0.0006 0.4999 0.9664; 0.1660 0.7495 0.9708; 0.9975 0.6645 0.2177; 0.1678 0.9155 0.2227; 0.0005 0.5001 0.4682; 0.1682 0.7481 0.4640; 0.0019 0.6669 0.7168; 0.1677 0.9167 0.7127; 0.3325 0.0006 0.9690; 0.5010 0.2511 0.9712; 0.3343 0.1678 0.2123; 0.4989 0.4204 0.2144; 0.5001 0.2502 0.4632; 0.3339 0.1682 0.7222; 0.3318 0.4993 0.9555; 0.4990 0.7512 0.9714; 0.3348 0.6632 0.2143; 0.5029 0.9186 0.2116; 0.4987 0.7501 0.4636; 0.3337 0.6679 0.7214; 0.4987 0.9191 0.7229; 0.6675 0.0015 0.9657; 0.8351 0.2502 0.9665; 0.6681 0.1688 0.2172; 0.8351 0.4179 0.2156; 0.6653 0.0025 0.4683; 0.8342 0.2514 0.4677; 0.6683 0.1686 0.7169; 0.8328 0.4153 0.7187; 0.6674 0.4997 0.9745; 0.8332 0.7498 0.9601; 0.8297 0.9155 0.2179; 0.6669 0.5024 0.4605; 0.8311 0.7488 0.4744; 0.6622 0.6663 0.7218; 0.8335 0.9172 0.7164", "Si": "0.3344 0.0003 0.4652; 0.5007 0.4162 0.7201; 0.3331 0.4988 0.4793; 0.6656 0.6675 0.2124", "N": "0.9966 0.9987 0.2197; 0.1678 0.2481 0.2265; 0.9992 0.1667 0.4726; 0.1733 0.4171 0.4714; 0.9988 0.9991 0.7275; 0.1659 0.2481 0.7208; 0.0009 0.1664 0.9745; 0.1665 0.4155 0.9763; 0.0018 0.4980 0.2254; 0.1654 0.7460 0.2195; 0.9994 0.6668 0.4720; 0.0012 0.4997 0.7219; 0.1667 0.7492 0.7278; 0.9976 0.6659 0.9750; 0.1683 0.9168 0.9773; 0.3378 0.0034 0.2228; 0.4998 0.2525 0.2237; 0.3370 0.1590 0.4751; 0.4936 0.4176 0.4789; 0.3342 0.0039 0.7252; 0.5018 0.2580 0.7224; 0.3341 0.1689 0.9720; 0.4980 0.4158 0.9678; 0.3325 0.4971 0.2366; 0.3314 0.6571 0.4737; 0.4921 0.9251 0.4778; 0.4971 0.7537 0.7242; 0.3323 0.6639 0.9736; 0.5005 0.9205 0.9689; 0.6667 0.0035 0.2249; 0.8343 0.2513 0.2231; 0.6662 0.1696 0.4739; 0.8340 0.4168 0.4796; 0.6671 0.0022 0.7217; 0.8346 0.2485 0.7238; 0.6666 0.1683 0.9727; 0.8357 0.4160 0.9671; 0.8238 0.7453 0.2243; 0.6660 0.6672 0.4854; 0.8315 0.9164 0.4722; 0.6579 0.4925 0.7253; 0.8344 0.7499 0.7223; 0.6679 0.6672 0.9623; 0.8314 0.9154 0.9746", "C": "0.1770 0.9199 0.4699; 0.5085 0.7489 0.2233; 0.3407 0.4947 0.7123; 0.6680 0.5083 0.2209"}}, "run_times": ["one route's r²SCAN+rVV10 relaxations and elastic bands in our DFT code, with starts and steps from PET-MAD (96 atoms): 639 s on 8 vCPUs (AMD EPYC 9755).", "a search for paths with PET-MAD, and its r²SCAN+rVV10 saddles in our DFT code, 2 runs (96 atoms): 2,251 to 5,004 s each on 16 vCPUs (Intel Xeon 6975P-C).", "r²SCAN+rVV10 single points in our DFT code, with a search for lower electronic states and Bader charges (96 atoms): 339 s on 8 vCPUs (AMD EPYC 9755).", "the phases, bands and saddle relaxed again in r²SCAN, in our DFT code, with steps from PET-MAD (96 atoms): 268 s on 8 vCPUs (AMD EPYC 9755).", "r²SCAN single points in our DFT code, with a search for lower electronic states (96 atoms): 101 s on 8 vCPUs (AMD EPYC 9755).", "the phases, bands and saddle relaxed again in PBEsol, in our DFT code, with steps from PET-MAD (96 atoms): 216 s on 8 vCPUs (AMD EPYC 9755).", "PBEsol single points in our DFT code, with a search for lower electronic states (96 atoms): 52 s on 8 vCPUs (AMD EPYC 9755).", "the phases, bands and saddle relaxed again in LDA, in our DFT code, with steps from PET-MAD (96 atoms): 372 s on 8 vCPUs (AMD EPYC 9755).", "LDA single points in our DFT code, with a search for lower electronic states (96 atoms): 53 s on 8 vCPUs (AMD EPYC 9755).", "HSE06 single points in our DFT code, with a search for lower electronic states (96 atoms): 34 s on one H100.", "r²SCAN+rVV10 single points in our DFT code, with a search for lower electronic states and Berry phases (96 atoms): 132 s on 8 vCPUs (AMD EPYC 9755).", "r²SCAN single points in our DFT code, with a search for lower electronic states and Berry phases (96 atoms): 117 s on 8 vCPUs (AMD EPYC 9755).", "PBEsol single points in our DFT code, with a search for lower electronic states and Berry phases (96 atoms): 103 s on 8 vCPUs (AMD EPYC 9755).", "LDA single points in our DFT code, with a search for lower electronic states and Berry phases (96 atoms): 61 s on 8 vCPUs (AMD EPYC 9755)."]}